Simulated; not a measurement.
{"material": "amorphous SiO₂/largely crystalline HfO₂ with an oxide layer of 75% Sn and 25% Ga", "family": "dipole layers between amorphous silica and largely crystalline hafnia", "design": {"dopant": "Sn", "codopant": "Ga", "share": 25}, "added_cations_1e14_per_cm2": {"Ga": 1.81, "Sn": 5.44}, "method": "Learned potentials made this structure. NEP89 quenched the two films, and PET-MAD relaxed them, and then, with every mass set to 25 u, melted the middle of the stack at 5000 K, held it at 3200 K for 4.5 ps, cooled it to 1400 K in 9 ps and then to 100 K, and relaxed it. r²SCAN at 500 eV (PAW, Γ point, dipole correction) then relaxed it for up to 12 steps, towards 0.12 eV/Å. Atoms tagged 0 stayed where the potentials put them, and those tagged 2 moved as one body. The undoped stacks' and crystalline oxides' values were calculated beforehand in the DFT code, with the same PAW files. A threshold shift is the vacuum step of a blank, which is the same stack with a layer of HfO₂, less this stack's.", "check_against_measurements": "This method missed its check: for six elements, differences between mean shifts were 0.32 V off, where 0.25 was allowed and predicting no change gives 0.44. That supports a large change's direction, and not its size. The other quantities are unchecked. No measured shift was compared for Ga. No measured shift was compared for Sn.", "limits": "There is no silicon channel, gate metal or fixed charge, and the layer was put at the interface by hand. The potentials have no explicit long-range electrostatics. PET-MAD's energies favour large dipoles more than r²SCAN's do, so it probably exaggerates differences between layers. The slab's free faces can set its gap. The melt's height is fixed by an assumed volume for each oxide, which the added thickness mostly repeats.", "note": "This is one small glass. Its step scatters from glass to glass by 0.6 to 1.2 V, depending on the layer, so only the mean of many is a prediction. A state's shares are as the DFT code divides it among the atoms, and another division would give other shares.", "zero_of_the_shifts": "The blank only adds HfO₂ to HfO₂, which should shift nothing, yet its vacuum step lies 0.26 ± 0.05 V from that of the stack with no layer, for an unknown cause. So the zero of these shifts is unsure by about that much, and those from the blank were mostly more negative than the measured ones.", "threshold_shift_of_all_cells_V": {"mean": 0.114, "standard_error": 0.069, "cells": 120, "mean_from_the_stack_with_no_layer": 0.375}, "r2SCAN": {"vacuum_step_hafnia_less_silica_eV": -2.021, "slab_gap_eV": 2.636, "highest_filled_state_shares": {"O": 0.96, "Si": 0.0, "Hf": 0.02, "Sn": 0.01, "Ga": 0.01}, "lowest_empty_state_shares": {"O": 0.58, "Si": 0.02, "Hf": 0.04, "Sn": 0.34, "Ga": 0.02}, "threshold_shift_V": 0.077, "largest_force_left_eV_per_angstrom": 0.063, "dopants": {"Ga": {"effective_coordination_number": 3.89, "oxygen_bond_angstrom": 1.839, "share_of_its_oxygens_on_Si": 0.5, "share_of_its_oxygens_on_Hf": 0.25}, "Sn": {"effective_coordination_number": 4.84, "oxygen_bond_angstrom": 2.021, "share_of_its_oxygens_on_Si": 0.33, "share_of_its_oxygens_on_Hf": 0.54}}, "Si_O_Si_bridges": 42, "oxygens_on_one_Si": 12, "O_O_bonds": 0}, "structure_from_the_learned_potentials": {"cell_angstrom": [10.5, 10.5, 29.0], "elements": "O O O O O Si Si O Si Si Si Si O O O O O O Si O O O Si O Si Si O Si Si O O O O O O Si O O O O Si O O O O Si Si Si O O O Si Si Si O O O O O O O Si O O O Si O O Si Si O O Hf Hf O Hf Hf O Hf O O O O O Hf O O O O Hf O O Hf Hf Hf Hf Hf O Hf O O Hf Hf O O O O O O O O Hf O O Hf O Hf O O O O O Hf O O Hf O O O O O Hf O O O O Hf O Hf O O O Hf O O Sn Ga Sn O O O O O O O O O Ga O Sn Sn O O O O Sn Sn", "tags": "11100010101011010011110001001100010111001110101101010011110111000111000021212112221112111112212111112221211122222222222121111112212221112112122211111111111111111111111", "positions_angstrom": [[6.188, 0.24, 12.79], [1.507, 7.65, 9.935], [3.376, 7.241, 15.546], [3.056, 2.138, 5.189], [9.836, 2.84, 7.481], [6.588, 8.017, 8.438], [8.739, 5.732, 11.325], [6.633, 6.939, 7.234], [2.873, 8.246, 9.288], [5.746, 5.693, 6.746], [6.478, 3.865, 10.974], [9.728, 3.36, 5.927], [9.26, 9.557, 10.377], [2.09, 1.638, 14.221], [7.892, 8.933, 8.284], [9.542, 6.549, 10.209], [4.562, 0.267, 6.356], [6.863, 2.815, 7.421], [6.111, 6.733, 11.38], [2.328, 3.964, 13.022], [6.674, 2.854, 12.206], [6.339, 7.36, 9.894], [1.737, 2.535, 6.022], [1.404, 1.349, 7.098], [3.181, 6.99, 6.602], [0.213, 7.004, 9.207], [0.522, 5.616, 8.431], [4.098, 9.515, 7.223], [9.786, 9.542, 11.919], [3.742, 8.628, 10.593], [2.936, 9.624, 8.374], [5.341, 8.984, 8.112], [10.031, 4.957, 6.052], [2.454, 1.77, 11.57], [1.696, 6.51, 6.2], [0.888, 1.528, 11.16], [10.456, 2.706, 11.724], [3.664, 9.717, 13.139], [3.284, 7.019, 8.236], [5.412, 4.876, 8.107], [2.873, 2.446, 13.005], [0.663, 1.5, 9.558], [5.573, 5.195, 11.276], [1.871, 3.975, 6.791], [5.513, 3.839, 16.801], [6.883, 3.196, 5.827], [1.07, 7.746, 13.347], [1.943, 6.554, 15.772], [3.531, 8.483, 6.1], [7.431, 4.5, 14.596], [0.426, 2.668, 5.066], [3.772, 8.402, 12.2], [5.512, 3.273, 8.222], [0.095, 1.511, 8.054], [10.285, 8.266, 8.271], [7.973, 4.465, 10.642], [2.476, 7.518, 12.607], [7.609, 6.67, 12.033], [6.562, 4.777, 5.697], [4.441, 2.294, 13.309], [0.528, 0.099, 11.869], [9.292, 9.464, 8.758], [9.449, 0.382, 7.956], [4.343, 6.039, 6.021], [8.344, 2.953, 5.219], [5.963, 1.778, 13.173], [5.754, 2.993, 9.794], [5.175, 7.594, 12.379], [0.892, 5.282, 6.892], [4.426, 1.811, 5.98], [4.299, 2.592, 7.403], [5.72, 2.302, 5.132], [7.361, 1.794, 23.503], [0.291, 2.708, 19.903], [2.108, 0.65, 23.923], [0.125, 8.315, 19.717], [3.861, 1.801, 23.503], [5.667, 9.518, 20.268], [8.926, 0.747, 17.681], [2.106, 5.904, 23.931], [0.358, 3.054, 21.924], [9.108, 8.344, 23.872], [5.915, 6.982, 19.679], [10.338, 3.869, 14.545], [3.844, 2.628, 19.848], [5.613, 0.65, 23.926], [3.697, 3.931, 18.393], [8.991, 7.632, 18.022], [2.065, 4.096, 20.323], [7.301, 3.004, 19.765], [0.637, 1.718, 17.476], [0.356, 5.579, 22.116], [3.856, 7.054, 23.501], [9.822, 8.403, 16.354], [9.109, 9.712, 22.394], [5.451, 5.266, 18.208], [7.517, 8.248, 19.745], [5.566, 4.155, 20.221], [9.278, 5.596, 18.726], [9.139, 4.146, 20.323], [9.106, 5.902, 23.934], [0.358, 1.797, 23.504], [5.61, 9.715, 22.398], [5.705, 1.659, 20.044], [5.608, 5.906, 23.93], [2.145, 9.15, 19.79], [4.62, 9.018, 17.984], [2.625, 10.047, 16.486], [7.361, 0.329, 22.106], [5.608, 3.092, 23.878], [9.109, 3.089, 23.886], [2.108, 9.718, 22.394], [2.105, 8.345, 23.867], [0.358, 8.305, 21.914], [7.359, 7.051, 23.503], [0.358, 0.332, 22.108], [9.108, 4.461, 22.411], [7.368, 3.052, 21.925], [5.605, 8.346, 23.873], [0.07, 9.774, 18.094], [3.859, 8.306, 21.914], [8.944, 2.456, 16.472], [2.14, 5.196, 18.58], [0.728, 6.457, 19.287], [1.9, 1.506, 19.907], [5.705, 0.264, 18.555], [7.505, 9.81, 18.343], [7.363, 8.301, 21.916], [3.857, 5.578, 22.118], [5.817, 9.351, 15.454], [3.862, 0.332, 22.11], [5.608, 4.466, 22.408], [2.11, 3.091, 23.878], [7.013, 1.761, 17.839], [9.078, 1.716, 19.511], [7.472, 4.604, 18.47], [0.357, 7.053, 23.5], [8.933, 6.891, 20.27], [4.194, 8.1, 19.709], [9.107, 0.645, 23.924], [9.12, 9.489, 20.359], [7.36, 5.578, 22.117], [2.106, 4.464, 22.407], [3.86, 3.054, 21.921], [8.888, 7.469, 14.914], [0.213, 3.487, 16.442], [4.918, 8.011, 16.331], [2.48, 10.263, 14.595], [8.754, 10.136, 15.897], [0.958, 9.004, 14.409], [6.714, 1.688, 14.685], [9.722, 5.339, 12.586], [0.305, 4.076, 18.406], [3.602, 6.507, 18.673], [10.405, 8.054, 12.281], [5.896, 6.636, 16.917], [9.532, 5.238, 16.624], [0.525, 3.97, 12.848], [3.837, 1.094, 18.411], [9.051, 5.538, 14.651], [1.983, 0.242, 18.22], [1.04, 7.481, 16.746], [8.727, 9.903, 13.043], [1.887, 5.032, 16.471], [1.011, 6.432, 14.361], [7.111, 3.169, 16.026], [7.282, 10.055, 14.368]]}, "structure_after_r2SCAN": {"cell_angstrom": [10.5, 10.5, 29.0], "elements": "O O O O O Si Si O Si Si Si Si O O O O O O Si O O O Si O Si Si O Si Si O O O O O O Si O O O O Si O O O O Si Si Si O O O Si Si Si O O O O O O O Si O O O Si O O Si Si O O Hf Hf O Hf Hf O Hf O O O O O Hf O O O O Hf O O Hf Hf Hf Hf Hf O Hf O O Hf Hf O O O O O O O O Hf O O Hf O Hf O O O O O Hf O O Hf O O O O O Hf O O O O Hf O Hf O O O Hf O O Sn Ga Sn O O O O O O O O O Ga O Sn Sn O O O O Sn Sn", "tags": "11100010101011010011110001001100010111001110101101010011110111000111000021212112221112111112212111112221211122222222222121111112212221112112122211111111111111111111111", "positions_angstrom": [[6.274, 0.293, 12.728], [1.51, 7.669, 9.922], [3.468, 7.317, 15.445], [3.056, 2.138, 5.189], [9.836, 2.84, 7.481], [6.588, 8.017, 8.438], [8.77, 5.765, 11.263], [6.633, 6.939, 7.234], [2.885, 8.248, 9.281], [5.746, 5.693, 6.746], [6.527, 3.894, 10.932], [9.728, 3.36, 5.927], [9.316, 9.578, 10.344], [2.158, 1.741, 14.11], [7.892, 8.933, 8.284], [9.528, 6.628, 10.157], [4.562, 0.267, 6.356], [6.863, 2.815, 7.421], [6.151, 6.739, 11.379], [2.408, 4.047, 12.88], [6.8, 2.896, 12.159], [6.361, 7.355, 9.892], [1.737, 2.535, 6.022], [1.404, 1.349, 7.098], [3.181, 6.99, 6.602], [0.227, 7.03, 9.17], [0.522, 5.616, 8.431], [4.098, 9.515, 7.223], [9.868, 9.578, 11.866], [3.79, 8.622, 10.56], [2.936, 9.624, 8.374], [5.341, 8.984, 8.112], [10.031, 4.957, 6.052], [2.53, 1.821, 11.476], [1.696, 6.51, 6.2], [0.958, 1.537, 11.127], [10.509, 2.673, 11.74], [3.752, 9.78, 13.079], [3.284, 7.019, 8.236], [5.412, 4.876, 8.107], [2.957, 2.532, 12.889], [0.68, 1.517, 9.543], [5.612, 5.203, 11.284], [1.871, 3.975, 6.791], [5.584, 3.972, 16.679], [6.883, 3.196, 5.827], [1.13, 7.819, 13.3], [2.04, 6.629, 15.69], [3.531, 8.483, 6.1], [7.525, 4.599, 14.511], [0.426, 2.668, 5.066], [3.844, 8.446, 12.166], [5.512, 3.273, 8.222], [0.095, 1.511, 8.054], [10.305, 8.278, 8.219], [8.002, 4.516, 10.555], [2.537, 7.588, 12.578], [7.654, 6.676, 12.024], [6.562, 4.777, 5.697], [4.524, 2.36, 13.195], [0.653, 0.086, 11.816], [9.301, 9.46, 8.728], [9.449, 0.382, 7.956], [4.343, 6.039, 6.021], [8.344, 2.953, 5.219], [6.045, 1.832, 13.099], [5.768, 3.002, 9.794], [5.231, 7.622, 12.372], [0.892, 5.282, 6.892], [4.426, 1.811, 5.98], [4.299, 2.592, 7.403], [5.72, 2.302, 5.132], [7.427, 1.885, 23.388], [0.361, 2.806, 19.803], [2.174, 0.741, 23.807], [0.191, 8.404, 19.604], [3.926, 1.892, 23.387], [5.724, 9.627, 20.146], [9.008, 0.85, 17.57], [2.171, 5.995, 23.815], [0.424, 3.145, 21.808], [9.174, 8.435, 23.756], [5.978, 7.087, 19.578], [10.44, 3.955, 14.462], [3.92, 2.728, 19.735], [5.679, 0.741, 23.81], [3.766, 4.028, 18.288], [9.109, 7.744, 17.92], [2.131, 4.191, 20.212], [7.376, 3.101, 19.653], [0.707, 1.798, 17.345], [0.421, 5.67, 22.0], [3.922, 7.145, 23.385], [9.944, 8.497, 16.239], [9.174, 9.803, 22.278], [5.522, 5.377, 18.099], [7.583, 8.35, 19.63], [5.636, 4.25, 20.105], [9.356, 5.695, 18.618], [9.219, 4.244, 20.209], [9.172, 5.993, 23.818], [0.423, 1.888, 23.388], [5.675, 9.806, 22.282], [5.787, 1.762, 19.906], [5.674, 5.997, 23.814], [2.216, 9.253, 19.687], [4.683, 9.116, 17.87], [2.726, 10.174, 16.367], [7.426, 0.42, 21.99], [5.673, 3.183, 23.762], [9.175, 3.18, 23.77], [2.173, 9.809, 22.278], [2.171, 8.436, 23.751], [0.423, 8.396, 21.798], [7.424, 7.142, 23.387], [0.423, 0.423, 21.992], [9.174, 4.552, 22.295], [7.433, 3.143, 21.809], [5.67, 8.437, 23.757], [0.163, 9.875, 17.972], [3.925, 8.397, 21.799], [9.026, 2.572, 16.387], [2.212, 5.3, 18.48], [0.792, 6.536, 19.208], [1.967, 1.602, 19.786], [5.777, 0.36, 18.418], [7.579, 9.92, 18.24], [7.429, 8.392, 21.8], [3.923, 5.669, 22.002], [5.919, 9.463, 15.399], [3.927, 0.423, 21.994], [5.674, 4.557, 22.292], [2.176, 3.182, 23.762], [7.084, 1.86, 17.697], [9.146, 1.821, 19.397], [7.546, 4.699, 18.364], [0.422, 7.144, 23.384], [8.982, 6.984, 20.153], [4.261, 8.205, 19.598], [9.173, 0.736, 23.808], [9.195, 9.583, 20.239], [7.426, 5.669, 22.001], [2.171, 4.556, 22.291], [3.926, 3.145, 21.805], [8.987, 7.555, 14.822], [0.302, 3.577, 16.341], [4.996, 8.109, 16.228], [2.531, 10.368, 14.482], [8.847, 10.225, 15.808], [1.014, 9.084, 14.359], [6.78, 1.766, 14.617], [9.794, 5.367, 12.487], [0.39, 4.158, 18.293], [3.673, 6.608, 18.57], [10.45, 8.084, 12.249], [6.001, 6.763, 16.835], [9.626, 5.336, 16.527], [0.601, 4.009, 12.756], [3.902, 1.198, 18.3], [9.148, 5.627, 14.555], [2.059, 0.341, 18.1], [1.15, 7.549, 16.683], [8.831, 9.998, 12.992], [1.987, 5.106, 16.373], [1.075, 6.507, 14.304], [7.182, 3.268, 15.933], [7.376, 10.146, 14.299]]}, "run_times": ["melt and quench of 2 cells with the learned potential PET-MAD, 64 runs (167 atoms): 2,105 to 6,058 s each on 4 vCPUs (AMD EPYC, Intel Xeon).", "r²SCAN relaxation, 128 runs (167 atoms): 113 to 1,350 s each on 16 vCPUs (AMD EPYC, Intel Xeon).", "HSE06 single point, 4 runs (167 atoms): 551 to 1,048 s each on 16 vCPUs (Intel Xeon)."]}